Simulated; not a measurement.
{"formula": "Gd2CI2", "space_group": "P-3m1", "property": "refractive index and optical absorption", "method": {"name": "r²SCAN+rVV10 by independent particles, moved to HSE06's gap, without excitons, local fields, phonons or spin–orbit coupling", "program": "dft", "known_error": "We have no test on magnets, and in our tests on 54 other crystals with direct gaps over 1.2 eV, it missed the refractive index measured below the gap by 3% on average."}, "notes": ["In a magnet one shift for all transitions is crude, and those within an ion's own shell, which colour many such crystals, are missing. Local fields would lower the index and the absorption most for light polarised perpendicular to its layers. In our tests on four layered semiconductors, that index less the one within the layers was 0.2 to 0.6 too high, so a large birefringence may be half the real one, and a small one many times too small or of the wrong sign. If p, d or f levels of I form a band edge, spin–orbit coupling mixes them, which can brighten a weak or forbidden transition, though not one that parity forbids, and can shrink the spread between polarisations. r²SCAN+rVV10 misplaces the f levels of Gd, so the transitions from or to them are unreliable.", "Spin–orbit coupling, which is left out, narrows the band gap by an estimated 0.21 eV, and may move the onsets by as much.", "The onsets share the error of HSE06's gap. In our tests on 150 semiconductors to which it gave 1 to 4 eV, HSE06 missed the measured gap by 0.3 eV on average, and was up to about 1 eV too narrow in ionic ones.", "The remaining notes are on the crystal's structure and ground state.", "With spin–orbit coupling a gap in r²SCAN+rVV10 is usually too narrow, so it needn't be nearer the real one than the gap without.", "r²SCAN+rVV10 can choose the wrong magnetic order, or give one to a crystal that really has none."], "caution": "Some of these results are doubtful; see the notes after them.", "values": {"refractive_index_at_long_wavelengths": 2.87, "electronic_permittivity": 8.22, "refractive_index_at_589_nm": 2.72, "refractive_index_at_589_nm_by_polarisation": {"across c": 2.6, "along c": 3.01}, "birefringence_at_long_wavelengths": 0.319, "birefringence_at_589_nm": 0.439, "abbe_number": null, "onset_of_direct_absorption_at_1_per_μm_eV": 1.31, "onset_above_band_gap_eV": 0.23, "onset_of_direct_absorption_at_10_per_μm_eV": 1.37, "direct_absorption_at_589_nm_per_μm": 13, "efficiency_of_an_ideal_solar_cell_0.5_μm_thick_by_direct_absorption_percent": 25.9}, "structure": {"cell": {"a": 3.896, "c": 10.536}, "sites": [["Gd", "2d", "1/3", "2/3", 0.1266], ["C", "1a", 0, 0, 0], ["I", "2d", "1/3", "2/3", 0.6672]], "relaxed_in": "r²SCAN+rVV10", "starting_structure": "a guess, made by putting other elements into a known structure and scaling its cell"}, "ground_state": {"method": "r²SCAN+rVV10", "program": "dft", "energy_above_hull_meV_per_atom": 52, "magnetic_order": "antiferromagnetic", "kind_of_order_is_decided_in_this_method": false}, "notes_on_the_results": {"notes": ["Every transition is moved up by 0.34 eV, which makes the least direct gap 1.15 eV, as in HSE06. The band gap in HSE06 is 1.08 eV, and without phonons nothing is absorbed between the two.", "The transition across r²SCAN+rVV10's least direct gap is forbidden or nearly so: its Kane energy 2|p|²/m is under 0.01 eV. The first transition at that point whose mean Kane energy is 1 eV or more lies 1.87 eV higher.", "Some polarisation reaches 1 per μm at 1.30 eV, and at 1.43 eV all of them do, a spread of 0.14 eV. By axis, it is first reached at 1.31 eV across c and 1.43 eV along c.", "Up to 8 eV, the mean ε₂, smoothed by 0.1 eV, has peaks of 6.0 at 1.5 eV, 5.4 at 2.6 eV and 9.4 at 6.4 eV.", "Light of 589 nm lies above the direct gap, so the index there is the real part of a complex one, which we haven't tested and which can change fast with the wavelength. The mean index rises by 0.0202 from 656 to 486 nm, for an Abbe number of 85.2, which doesn't count, since the crystal absorbs at or near those wavelengths.", "Sunlight (AM1.5G) offers 44.6 mA/cm² above the band gap of 1.08 eV, of which a film 500 nm thick on a mirror, with no reflection at its front, absorbs 36.1 by direct transitions. With only the radiative loss of a perfect absorber with that gap, a film's efficiency would be 25.9%.", "The order of its spins splits polarisations that the given structure makes alike, so the spread of the onsets is unsure, and the birefringence may owe something to that order.", "The remaining notes are on the crystal's structure and ground state.", "The magnetic order is undecided, since the lowest states are too close to rank with confidence.", "The gap depends on the order: in r²SCAN+rVV10 and on the same k-points, another state, with a net moment of 14.0 μB per formula unit, has a gap that is 0.53 eV narrower.", "At its size, the gap in r²SCAN+rVV10 is typically 20 to 40% too narrow, by our tests, and can be under half the real one."]}, "run_times": {"this_property": ["HSE06 single point with band energies, 2 runs (10 atoms, 36 k-points, bands at 7 k-points, spin-polarised): 70 to 79 s each on 16 vCPUs (Intel Xeon).", "PBEsol+U single point, 2 runs (10 atoms, 15 k-points, spin-polarised): 5 to 10 s each on 4 vCPUs.", "PBEsol+U search for the lowest filling of the orbitals (10 atoms, 15 k-points, spin-polarised, light settings): 21 s on 4 vCPUs (AMD EPYC).", "r²SCAN+rVV10 single point with independent-particle optics (10 atoms, 200 k-points, 172 bands, k·p interpolation between the k-points, spin-polarised): 2.3 min on 16 vCPUs (Intel Xeon).", "r²SCAN+rVV10 single point with independent-particle optics (10 atoms, 200 k-points, 1 k-point for the optics, 64 empty bands, spin-polarised): 86 s on 16 vCPUs (Intel Xeon).", "Together these used 1.7 vCPU-hours."]}}